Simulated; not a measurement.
{"formula": "Ga3AlP4", "space_group": "I-42m", "property": "pair of antisites", "of": {"defect": "Al and Ga on each other's sites", "charge": 0}, "method": {"name": "r²SCAN supercell, relaxed in a fixed cell", "program": "dft", "known_error": "It wasn't checked against measurement; in seven tests a larger cell changed it by up to 0.34 eV, and may change it by more where the two atoms aren't neighbours or leave their sites."}, "notes": ["Two nearby atoms of unlike elements, from among Al and Ga, were exchanged in a supercell of 64 atoms that repeats every 10.9 Å, and all atoms were relaxed in the fixed cell.", "Only the neutral defect was calculated, though in a crystal with a gap a charged one may cost less.", "An element's sites are numbered in the order in which the structure lists them.", "The remaining notes are on the crystal's structure and ground state.", "The gap in r²SCAN is typically 20 to 30% too narrow, by our tests."], "structure": {"cell": {"a": 5.459, "c": 10.918}, "sites": [["Ga", "2a", 0, 0, 0], ["Ga", "4d", 0, 0.5, 0.25], ["Al", "2b", 0, 0, 0.5], ["P", "8i", 0.2503, 0.2503, 0.375]], "relaxed_in": "r²SCAN", "starting_structure": "a calculated one from the Alexandria database"}, "values": {"energy_to_exchange_two_nearby_atoms_eV": -0.01}, "ground_state": {"method": "r²SCAN", "program": "dft", "energy_above_hull_meV_per_atom": 3, "magnetic_order": "none"}, "notes_on_the_results": {"notes": ["The cheapest pair is Al–Ga2 (3.86 Å), whose exchange takes −0.01 eV. Since that is below zero, the crystal is lower with some atoms exchanged than in this order.", "The mean distance to the atoms that were nearest to each site goes from 2.37 to 2.36 Å with Ga on Al's site (4 P) and from 2.36 to 2.37 Å with Al on Ga2's site (4 P).", "The crystal's gap in r²SCAN is 1.89 eV, and the swap leaves no level deep in it, and no free electrons or holes.", "A learned potential (PET-OMat) gave DFT its first guesses, and found no other low minimum by pushing the atoms around this pair, leaving aside any in which it goes back. Also relaxed: Al–Ga1 (3.86 Å), at the same energy."]}, "run_times": {"this_property": ["The learned potential PET-OMat, relaxations of a supercell with an antisite pair (64 atoms, 2 defect positions): 22 s on 16 vCPUs (Intel Xeon).", "r²SCAN relaxation in a fixed cell, 3 runs (64 atoms, 9 k-points, 3 steps): 24 to 33 s each on 16 vCPUs (AMD EPYC), summing to 86 s.", "r²SCAN single point, 6 runs (64 atoms): from 19 s (16 k-points) to 62 s (9 k-points, spin-polarised) on 16 vCPUs (AMD EPYC), summing to 4.3 min.", "r²SCAN single point, 2 runs (8 atoms): 5 s (128 k-points) and 5 s (72 k-points) on 4 vCPUs (Intel Xeon 6975P-C).", "Together these used 98 vCPU-minutes.", "Its runs, timed or not, include those on the perfect crystal."]}}